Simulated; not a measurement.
{"formula": "BiU3N4", "space_group": "P4/mmm", "property": "band gap", "method": {"name": "HSE06, without phonons or spin–orbit coupling", "program": "dft", "known_error": "In our tests HSE06 left no gap in two magnets that are measured to have one of about 1 eV or more."}, "notes": ["The calculation keeps the crystal's symmetry, so it could miss a gap that needs orbitals or charges to order, or atoms to pair.", "The remaining notes are on the crystal's structure and ground state.", "A partly filled 5f shell has several states in r²SCAN, and a calculation can end in one that is up to 0.1 eV per atom above the lowest, with another gap and another ranking of the magnetic orders. In our tests, r²SCAN's volumes for metals with moments on uranium ran from 4% too small to 7% too large. In our tests against measurement, r²SCAN bound U₂N₃ too strongly, by 0.12 to 0.15 eV per atom, though it had UN's formation energy right.", "DFT can miss strong correlation in the 5f bands of uranium, so the real states at the Fermi level may be quite different.", "r²SCAN can give a metal moments that are too large, or that the real one lacks, and can choose the wrong order."], "caution": "Some of these results are doubtful; see the notes after them.", "values": {"band_gap_eV": 0.0}, "structure": {"cell": {"a": 3.847, "c": 9.198}, "sites": [["Bi", "1a", 0, 0, 0], ["U", "1b", 0, 0, 0.5], ["U", "2h", 0.5, 0.5, 0.2363], ["N", "4i", 0, 0.5, 0.3506]], "relaxed_in": "r²SCAN", "starting_structure": "a calculated one from the Alexandria database"}, "ground_state": {"method": "r²SCAN", "program": "dft", "energy_above_hull_meV_per_atom": 0, "band_gap_eV": 0.0, "band_gap_with_spin_orbit_eV": 0.0, "magnetic_order": "ferrimagnetic", "kind_of_order_is_decided_in_this_method": false}, "notes_on_the_results": {"notes": ["Neither spin has a gap at the Fermi level in HSE06.", "HSE06's state is the lower of two that were found with the d or f orbitals filled differently, by 36 meV per atom.", "The remaining notes are on the crystal's structure and ground state.", "The ground state's moments on uranium are the spins alone, without the orbital moments that spin–orbit coupling brings. The real moments on uranium, and their order, may be quite different, and in many such metals they vanish.", "The magnetic order is undecided, since the lowest states are too close to rank with confidence.", "Spin–orbit coupling takes the ground state's density of states at the Fermi level from 0.33 to 0.46 per eV per atom."]}, "run_times": {"this_property": ["HSE06 single point with band energies, 2 runs (8 atoms, 147 k-points, bands at 6 k-points, spin-polarised): 5.5 to 9.4 min each on 16 vCPUs (Intel Xeon).", "PBEsol+U single point, 7 runs (8 atoms, 16 k-points, spin-polarised): 7 to 14 s each on 4 vCPUs (Intel Xeon), summing to 83 s.", "PBEsol+U search for the lowest filling of the orbitals (8 atoms, 16 k-points, spin-polarised, light settings): 24 s on 4 vCPUs (Intel Xeon).", "Together these used 4.1 vCPU-hours."]}}